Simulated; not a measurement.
{"formula": "Ba2NdRuO6", "space_group": "C2/m", "property": "infrared spectrum", "method": {"name": "r²SCAN, from the harmonic vibrations at Γ and the Born charges, with those charges from Berry phases, and with the electronic permittivity in HSE06", "program": "our DFT code", "known_error": "In our tests of r²SCAN on 200 measured infrared and Raman lines of 41 crystals, half of the frequencies were within 1.6% and nine in ten within 7%, soft ones worst, but no intensity was compared with a measurement; none of those tests used our PAW files with 4f in the core or was on a magnet."}, "notes": ["By symmetry, the optical modes are 7Ag + 5Bg, seen in Raman spectra alone; and 6Au + 9Bu, seen in infrared spectra alone.", "Only a few kinds of bond are examined in naming a mode's motion, so it may also stretch others.", "The magnetic order has less symmetry than the atoms, and the modes are averaged over its domains, so any splitting that it causes is left out.", "The lines are at their harmonic, transverse frequencies. Stability away from Γ wasn't calculated. Intensities are areas, averaged over directions and for a mole of the formula as it's written. A relative one has the largest as 100, and is null where symmetry forbids the line. Brackets give the direction of the field that is absorbed. Only the main shares of the kinetic energy are given.", "The remaining notes are on the crystal's structure and ground state.", "Nd is calculated as trivalent, with its 4f electrons held in the core, so their moment and levels are left out. Its PAW file is pslibrary's, regenerated with an added f projector that was set by agreement with VASP.", "r²SCAN can choose the wrong magnetic order, or give one to a crystal that really has none."], "caution": "Some of these results are doubtful; see the notes after them.", "structure": {"cell": {"a": 10.4, "b": 5.999, "c": 6.043, "beta": 125.31}, "sites": [["Ba", "4i", 0.2487, 0, 0.7468], ["Nd", "2a", 0, 0, 0], ["Ru", "2d", 0, 0.5, 0.5], ["O", "4i", 0.2716, 0, 0.228], ["O", "8j", 0.0227, 0.2699, 0.2951]], "relaxed_in": "r²SCAN", "starting_structure": "a calculated one from the Materials Project"}, "values": {"infrared_active_lines": 15, "strongest_line_cm-1": 512, "its_intensity_km_per_mol": 2615, "total_intensity_km_per_mol": 13574, "highest_polar_longitudinal_frequency_cm-1": 710, "lines": [{"frequency_cm-1": 45, "symmetry": "Bg", "relative_intensity": null, "raman_active": true, "kinetic_energy": "O 100%", "motion": "turns RuO₆ groups"}, {"frequency_cm-1": 50, "symmetry": "Bg", "relative_intensity": null, "raman_active": true, "kinetic_energy": "O 97%", "motion": "turns RuO₆ groups"}, {"frequency_cm-1": 96, "symmetry": "Bg", "relative_intensity": null, "raman_active": true, "kinetic_energy": "Ba 96%"}, {"frequency_cm-1": 97, "symmetry": "Ag", "relative_intensity": null, "raman_active": true, "kinetic_energy": "Ba 99%"}, {"frequency_cm-1": 99, "symmetry": "Ag", "relative_intensity": null, "raman_active": true, "kinetic_energy": "Ba 89%"}, {"frequency_cm-1": 100, "symmetry": "Au (∥ b)", "relative_intensity": 12, "raman_active": false, "kinetic_energy": "Ba 54%, O 20%"}, {"frequency_cm-1": 103, "symmetry": "Bu (⊥ b)", "relative_intensity": 11, "raman_active": false, "kinetic_energy": "Ba 55%, O 19%"}, {"frequency_cm-1": 111, "symmetry": "Bu (⊥ b)", "relative_intensity": 9, "raman_active": false, "kinetic_energy": "Ba 55%, O 15%, Nd 15%"}, {"frequency_cm-1": 128, "symmetry": "Ag", "relative_intensity": null, "raman_active": true, "kinetic_energy": "O 89%", "motion": "turns RuO₆ groups"}, {"frequency_cm-1": 183, "symmetry": "Bu (⊥ b)", "relative_intensity": 33, "raman_active": false, "kinetic_energy": "Nd 60%, O 32%"}, {"frequency_cm-1": 184, "symmetry": "Au (∥ b)", "relative_intensity": 31, "raman_active": false, "kinetic_energy": "Nd 60%, O 32%"}, {"frequency_cm-1": 189, "symmetry": "Bu (⊥ b)", "relative_intensity": 36, "raman_active": false, "kinetic_energy": "Nd 58%, O 32%"}, {"frequency_cm-1": 237, "symmetry": "Au (∥ b)", "relative_intensity": 0, "raman_active": false, "kinetic_energy": "O 99%", "motion": "bends RuO₆ groups"}, {"frequency_cm-1": 242, "symmetry": "Au (∥ b)", "relative_intensity": 0, "raman_active": false, "kinetic_energy": "O 99%", "motion": "bends RuO₆ groups"}, {"frequency_cm-1": 263, "symmetry": "Bu (⊥ b)", "relative_intensity": 0, "raman_active": false, "kinetic_energy": "O 99%", "motion": "bends RuO₆ groups"}, {"frequency_cm-1": 342, "symmetry": "Au (∥ b)", "relative_intensity": 28, "raman_active": false, "kinetic_energy": "Ru 55%, O 41%", "motion": "bends RuO₆ groups"}, {"frequency_cm-1": 343, "symmetry": "Bu (⊥ b)", "relative_intensity": 29, "raman_active": false, "kinetic_energy": "Ru 55%, O 42%", "motion": "bends RuO₆ groups"}, {"frequency_cm-1": 347, "symmetry": "Bu (⊥ b)", "relative_intensity": 33, "raman_active": false, "kinetic_energy": "Ru 53%, O 44%", "motion": "bends RuO₆ groups"}, {"frequency_cm-1": 350, "symmetry": "Bg", "relative_intensity": null, "raman_active": true, "kinetic_energy": "O 99%", "motion": "bends RuO₆ groups"}, {"frequency_cm-1": 355, "symmetry": "Ag", "relative_intensity": null, "raman_active": true, "kinetic_energy": "O 100%", "motion": "bends RuO₆ groups"}, {"frequency_cm-1": 360, "symmetry": "Ag", "relative_intensity": null, "raman_active": true, "kinetic_energy": "O 100%", "motion": "bends RuO₆ groups"}, {"frequency_cm-1": 510, "symmetry": "Bu (⊥ b)", "relative_intensity": 98, "raman_active": false, "kinetic_energy": "O 93%", "motion": "stretches Ru–O antisymmetrically"}, {"frequency_cm-1": 512, "symmetry": "Au (∥ b)", "relative_intensity": 100, "raman_active": false, "kinetic_energy": "O 93%", "motion": "stretches Ru–O antisymmetrically"}, {"frequency_cm-1": 519, "symmetry": "Bu (⊥ b)", "relative_intensity": 96, "raman_active": false, "kinetic_energy": "O 93%", "motion": "stretches Ru–O antisymmetrically"}, {"frequency_cm-1": 557, "symmetry": "Ag", "relative_intensity": null, "raman_active": true, "kinetic_energy": "O 100%", "motion": "stretches Ru–O antisymmetrically"}, {"frequency_cm-1": 560, "symmetry": "Bg", "relative_intensity": null, "raman_active": true, "kinetic_energy": "O 100%", "motion": "stretches Ru–O antisymmetrically"}, {"frequency_cm-1": 758, "symmetry": "Ag", "relative_intensity": null, "raman_active": true, "kinetic_energy": "O 100%", "motion": "stretches Ru–O symmetrically"}]}, "ground_state": {"method": "r²SCAN", "program": "our DFT code", "energy_above_hull_meV_per_atom": 0, "magnetic_order_without_4f_moments": "antiferromagnetic"}, "notes_on_the_results": {"notes": ["The field's k-mesh was a little too coarse. So HSE06's response is corrected by half of the change that PBEsol+U shows from that mesh to a converged one, since HSE06's electronic permittivity changed by about that share in our tests. Uncorrected, the mean electronic permittivity is 5.01. In our tests HSE06's electronic permittivity was 5% below the measured one in MnO, and 7 to 25% below PBEsol+U's in four oxides.", "The second strongest line, at 510 cm⁻¹, is 98% as strong as the strongest, so a small error could make them change places.", "The Born charges, as means over directions and each element's atoms, are 2.70 for Ba, 5.57 for Nd, 6.19 for Ru and −2.86 for O. A line's dipole needn't follow from the mean Born charges, since their principal values run from −5.02 to −1.74 for O.", "The remaining notes are on the crystal's structure and ground state.", "Without a U, the gap in r²SCAN of a compound with moments on an open d shell can be several times too narrow.", "The ground state leaves out spin–orbit coupling, which is strong on Ru, and can change or remove the moments, and with them the order and any gap."]}, "run_times": {"this_property": ["Our DFT code, r²SCAN finite-difference Γ-point phonons with their ground state (20 atoms, 72 k-points, spin-polarised): 35 min on 16 vCPUs (AMD EPYC).", "Our DFT code, r²SCAN single point with Berry-phase polarisation, 31 runs (20 atoms, 180 k-points, spin-polarised): 34 to 61 s each on 16 vCPUs (AMD EPYC), summing to 25 min.", "Our DFT code, HSE06 single point (20 atoms, 36 k-points, spin-polarised): 9.1 min on 16 vCPUs (AMD EPYC).", "Our DFT code, HSE06 DFPT permittivity and Born charges with their ground state (20 atoms, 36 k-points, spin-polarised): 40 min on 32 vCPUs (AMD EPYC).", "Our DFT code, PBEsol+U single point (20 atoms, 36 k-points, spin-polarised): 35 s on 4 vCPUs (AMD EPYC).", "Our DFT code, PBEsol+U single point (20 atoms, 120 k-points, spin-polarised): 23 s on 16 vCPUs (AMD EPYC).", "Our DFT code, PBEsol+U single point with band energies, 2 runs (20 atoms, 120 k-points, spin-polarised): 26 s (bands at 30 k-points) and 40 s (bands at 131 k-points) on 16 vCPUs (AMD EPYC).", "Our DFT code, PBEsol+U DFPT permittivity and Born charges with their ground state (20 atoms, 36 k-points, spin-polarised): 2.3 min on 16 vCPUs (AMD EPYC).", "Our DFT code, PBEsol+U DFPT permittivity and Born charges with their ground state (20 atoms, 72 k-points, 288-point k-mesh for the field's response in a reduced basis, spin-polarised): 5.0 min on 32 vCPUs (AMD EPYC).", "Together these used 44 vCPU-hours."]}}